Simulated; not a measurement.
{"formula": "Sr2MnZrS5", "space_group": "Cmc2_1", "property": "spontaneous polarisation and its reversal", "method": {"name": "r²SCAN, by the Berry phase along a path from a relaxed non-polar structure, at 0 K", "program": "The DFT code, with our own scripts for that structure, the path, the branch and the barrier", "known_error": "In our tests on 22 ferroelectric phases, the polarisation at 0 K was typically 28% from the one measured at finite temperature and usually too high, by half or more in all five with barriers under 5 meV per atom. At worst it was 6.6 times the measured one in SrBi₂Ta₂O₉ and 3.5 times in Sn₂P₂S₆, or 1.9 and 2.3 times other published values, which we took up only after seeing those misses. No measurement tests the barrier or the field."}, "notes": ["The polarisation is the change from the reference, a non-polar structure halfway to the reversed crystal, on the one branch that the Berry phase follows over 10 points of a path from there to the crystal, which are interpolated and not relaxed. It is the charge that this route carries, and one that moves other atoms, or turns whole molecules, can give another size or the opposite sign.", "The reference was relaxed with its symmetry held, and is given with its own axes, origin and order of sites.", "The reference is the top of the path. Another route could be easier.", "Of six far references that were found, DFT was given only the two that a learned potential, PET-OMat, chose after relaxing each itself. No value here is the potential's.", "References were sought only in the cell of the crystal's magnetic order. An antipolar order that needs a larger cell wasn't tried, and could lie far lower, even below the crystal.", "The remaining notes are on the crystal's structure and ground state.", "r²SCAN can choose the wrong magnetic order, or give one to a crystal that really has none."], "caution": "Some of these results are doubtful; see the notes after them.", "structure": {"cell": {"a": 3.927, "b": 17.093, "c": 12.513}, "sites": [["Sr", "4a", 0, 0.102, 0], ["Sr", "4a", 0, 0.127, 0.3634], ["Mn", "4a", 0, 0.4418, 0.2301], ["Zr", "4a", 0, 0.2127, 0.6528], ["S", "4a", 0, 0.062, 0.6238], ["S", "4a", 0, 0.2803, 0.014], ["S", "4a", 0, 0.3033, 0.2914], ["S", "4a", 0, 0.3581, 0.6743], ["S", "4a", 0, 0.501, 0.3972]], "relaxed_in": "r²SCAN", "starting_structure": "a calculated one from the Alexandria database"}, "values": {"spontaneous_polarisation_μC_per_cm2": 29.8, "switching_barrier_upper_bound_meV_per_atom": 41.0, "polar_well_depth_upper_bound_meV_per_atom": 41.0, "ideal_switching_field_upper_bound_MV_per_cm": 45.5, "its_components_along_the_axes_μC_per_cm2": {"c": 29.8}, "quanta_between_branches_μC_per_cm2": {"c": 47.7}, "shifts_along_the_polarisation_Å": {"Sr1": 0.82, "Sr2": -0.03, "Mn": 1.0, "Zr": 0.03, "S1": -0.33, "S2": 0.1, "S3": -0.04, "S4": 0.3, "S5": -0.04}, "reference_band_gap_eV": 0.38, "reference_energy_above_the_crystal_meV_per_atom": 41.0, "reference_structure": {"space_group": "Cmcm", "cell": {"a": 3.957, "b": 17.822, "c": 11.558}, "sites": [["Sr", "8f", 0, 0.3819, 0.0344], ["Mn", "4c", 0, 0.008, 0.25], ["Zr", "4c", 0, 0.725, 0.25], ["S", "4a", 0, 0, 0], ["S", "4c", 0, 0.58, 0.25], ["S", "4c", 0, 0.8689, 0.25], ["S", "8f", 0, 0.2163, 0.1059]]}}, "ground_state": {"method": "r²SCAN", "program": "dft", "energy_above_hull_meV_per_atom": 19, "magnetic_order": "antiferromagnetic"}, "notes_on_the_results": {"notes": ["The shifts of the crystal's sites run from the reference to the crystal, and are measured from the mean of the S atoms. The largest shift in any direction is 1.32 Å, of Mn.", "The ideal field comes from the path's steepest slope of the energy against the polarisation, with the whole crystal turning over at once. That is 4.8 times the path's mean slope, against 1.5 in a simple double well. Much of it may therefore arise because the points between the ends aren't relaxed. Real crystals switch at far lower fields, by moving the walls between domains, if they don't break down first.", "The path has a gap at every point that was calculated.", "The search went on to far references, which take a large shear, or a shift of over 1.2 Å for some atom or 0.56 Å as a root mean square. Their paths' values are printed only for comparison, since a real crystal may well not switch by so long a route.", "A far one, in space group C2/c, lies 148 meV per atom above the crystal. Its unrelaxed path's barrier is 207 meV per atom, and it carries 29.8 μC/cm².", "A far one, in space group Pmmm, lies 102 meV per atom above the crystal. It gives no polarisation, since it came out with no gap, or one under 0.15 eV, which in a magnet may be a failing of the calculation.", "The remaining notes are on the crystal's structure and ground state.", "Without a U, the gap in r²SCAN of a compound with moments on an open d shell can be several times too narrow."]}, "run_times": {"this_property": ["r²SCAN relaxation, 7 runs (36 atoms, spin-polarised): from 24 s (24 k-points, 2 steps) to 93 s (120 k-points, 2 steps) on 16 vCPUs (AMD EPYC), summing to 6.6 min.", "r²SCAN single point, 3 runs (spin-polarised): from 31 s (18 atoms, 240 k-points) to 64 s (36 atoms, 60 k-points) on 16 vCPUs (AMD EPYC), summing to 2.4 min.", "r²SCAN single point with band energies, 8 runs (spin-polarised): from 20 s (18 atoms, 240 k-points, bands at 15 k-points) to 2.2 min (36 atoms, 60 k-points, bands at 39 k-points) on 16 vCPUs (AMD EPYC), summing to 11 min.", "r²SCAN single point with Berry-phase polarisation, 23 runs (36 atoms, spin-polarised): from 24 s (36 k-points) to 43 s (24 k-points) on 16 vCPUs (AMD EPYC), summing to 13 min.", "The learned potential PET-OMat, screening of polarisation-switching paths (36 atoms, 6 paths): 48 s on 4 vCPUs (AMD EPYC).", "Together these used 8.8 vCPU-hours."]}}